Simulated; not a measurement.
{"formula": "Ir", "space_group": "Fm-3m", "property": "relaxed structure and ground state", "method": {"name": "BEEF-vdW", "program": "VASP 6.6.1", "in_general": "The crystal is relaxed with density functional theory in VASP, a plane-wave PAW code, using BEEF-vdW, a nonlocal van der Waals functional that was trained on molecules, solids and surfaces, with spin. DFT starts from a learned potential's guess (PET-MAD or PET-OMat) where that lies near the starting structure, and from the starting structure too where the guess goes far. A few collinear magnetic orders are tried wherever a moment survives, and the relaxation keeps the starting symmetry unless such an order lowers it. All this is at 0 K, for perfectly ordered crystals, without zero-point energy, spin–orbit coupling or a Hubbard U. VASP gives the energies, forces and stresses, and our own optimiser moves the atoms and the cell, with the stress corrected for the finite cutoff."}, "values": {"volume_Å3_per_atom": 14.64, "density_g_per_cm3": 21.81, "formation_energy_eV_per_atom": 0.0, "band_gap_eV": 0.0, "magnetic_order": "none"}, "structure": {"cell": {"a": 3.883}, "sites": [["Ir", "4a", 0, 0, 0]], "relaxed_in": "BEEF-vdW", "starting_structure": "a measured one from the Crystallography Open Database", "before_relaxation": {"space_group": "Fm-3m", "cell": {"a": 3.839}, "sites": [["Ir", "4a", 0, 0, 0]]}}, "measured": ["Measured at an unlisted temperature: a = 3.839 Å (Wyckoff, Crystal Structures, volume 1, 1963; COD 9008470). The relaxed volume is 3.5% larger."], "notes_on_the_results": {"notes": ["Relaxed Ir: space group Fm-3m, 1 atom in the primitive cell, 14.64 Å³ per atom, 21.81 g/cm³", "Neighbours: Ir has 12 Ir at 2.75 Å [cuboctahedron].", "Formation energy: 0.000 eV per atom, from fcc Ir (space group Fm-3m).", "Magnetism: no moments. No lower state came from starting with parallel or opposed spins.", "Band gap (BEEF-vdW): none, so it is a metal. The density of states at the Fermi level, averaged over about 0.1 eV, is 1.00 per eV per atom."]}, "run_times": {"this_calculation": ["VASP, BEEF-vdW single point, 5 runs (light settings): from 9 s (1 atom, 14×14×14 k-mesh) to 49 s (2 atoms, 1,372 k-points, spin-polarised) on 16 vCPUs, summing to 2.8 min.", "The learned potential PET-OMat, finite-difference Hessian to precondition DFT's relaxation, 2 runs (1 atom): 8 to 9 s each on 4 vCPUs (AMD EPYC).", "VASP, BEEF-vdW relaxation, 2 runs (1 atom, 3 steps): 21 s (15×15×15 k-mesh) and 34 s (19×19×19 k-mesh) on 16 vCPUs.", "VASP, BEEF-vdW single point with band energies (1 atom, 14×14×14 k-mesh, bands at 232 k-points): 15 s on 16 vCPUs (AMD EPYC).", "Together these used 65 vCPU-minutes."]}}